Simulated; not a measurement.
{"formula": "C6H11BrO2", "space_group": "P2_1/c", "property": "effective masses", "method": {"name": "r²SCAN+rVV10 without spin–orbit coupling or phonons, as the bare bands' conductivity masses, averaged over each edge's carriers at 300 K", "program": "The DFT code and BoltzTraP2 26.3.1"}, "notes": ["A carrier's mass is the harmonic mean over directions.", "The distance to the next band is the least at one k-point, among the states within 0.1 eV of the edge.", "A density-of-states mass gives the effective density of states at 300 K, and can lie under the conductivity mass where a band isn't parabolic.", "Values are capped at 50 mₑ. A heavier mass is only rough, and the interpolation's noise can make it far too light.", "Coordinates of k are in the reciprocal axes of the conventional cell.", "The remaining notes are on the crystal's structure and ground state.", "In a crystal of molecules, the gap in r²SCAN+rVV10 was typically 35 to 45% narrower than by G₀W₀ in our tests."], "caution": "Some of these results are doubtful; see the notes after them.", "values": {"electron_mass_mₑ": 8.7, "electron_masses_by_direction_mₑ": {"along b": 4.5, "at 16° from the normal to the bc plane": 9.4, "at 16° from c": "over 50"}, "electron_density_of_states_mass_mₑ": 7.2, "effective_density_of_conduction_states_at_300_K_per_cm3": 4.8e+20, "conduction_bottom_at": "zone-boundary point k = (0.5, 0, 0)", "distance_to_the_next_conduction_band_eV": 0.0, "hole_mass_mₑ": 7.9, "hole_masses_by_direction_mₑ": {"along b": 3.4, "normal to the ab plane": 14, "along a": "over 50"}, "hole_density_of_states_mass_mₑ": 12, "effective_density_of_valence_states_at_300_K_per_cm3": 1e+21, "valence_top_at": "near k = (0.43, 0.46, 0.05)", "distance_to_the_next_valence_band_eV": 0.0}, "structure": {"cell": {"a": 10.207, "b": 5.185, "c": 14.928, "beta": 112.65}, "sites": [["C", "4e", 0.0913, 0.099, 0.1332], ["C", "4e", 0.1628, 0.177, 0.2377], ["C", "4e", 0.2153, 0.5516, 0.8059], ["C", "4e", 0.2641, 0.0203, 0.4127], ["C", "4e", 0.3155, 0.72, 0.9758], ["C", "4e", 0.3649, 0.6577, 0.0822], ["H", "4e", 0.0153, 0.2251, 0.0029], ["H", "4e", 0.0857, 0.2094, 0.7559], ["H", "4e", 0.131, 0.6958, 0.7884], ["H", "4e", 0.1766, 0.1103, 0.4264], ["H", "4e", 0.2488, 0.189, 0.7441], ["H", "4e", 0.2296, 0.6377, 0.4562], ["H", "4e", 0.3018, 0.6461, 0.7923], ["H", "4e", 0.2795, 0.5932, 0.1035], ["H", "4e", 0.3496, 0.1637, 0.4319], ["H", "4e", 0.4019, 0.6904, 0.4606], ["H", "4e", 0.452, 0.5202, 0.1067], ["O", "4e", 0.0587, 0.6258, 0.6081], ["O", "4e", 0.0638, 0.2082, 0.5713], ["Br", "4e", 0.4413, 0.5293, 0.6605]], "relaxed_in": "r²SCAN+rVV10", "starting_structure": "a measured one from the Crystallography Open Database"}, "ground_state": {"method": "r²SCAN+rVV10", "program": "dft", "energy_above_hull_meV_per_atom": 99, "magnetic_order": "none"}, "notes_on_the_results": {"notes": ["Electrons, whose edge lies at the zone-boundary point k = (0.5, 0, 0): 4.55 mₑ along b, 9.37 at 16° from the normal to the bc plane and 52 at 16° from c, with a harmonic mean of 8.67. Their density-of-states mass, with all bands and valleys, is 7.18 mₑ. At the edge's own wavevector, the next band lies 0.05 eV higher. Among the states within 0.1 eV of the edge, that vertical distance falls to zero.", "Holes, whose edge lies at a point near k = (0.43, 0.46, 0.05): 3.44 mₑ along b, 13.7 normal to the ab plane and 54 along a, with a harmonic mean of 7.85. Their density-of-states mass, with all bands and valleys, is 12.0 mₑ. At the edge's own wavevector, the next band lies 0.03 eV lower. Among the states within 0.1 eV of the edge, that vertical distance falls to zero.", "A check of the slopes at some points suggests that the interpolation makes the electrons about 10% too heavy.", "The remaining notes are on the crystal's structure and ground state.", "Its volume ends 7% smaller than in the measured structure from which it began. The calculation leaves out thermal and zero-point expansion."], "on_the_method": {"known_error": "We have no test on crystals of molecules or on bands as narrow as its electrons' and holes', whose masses depend strongly on the functional, and whose real carriers often hop as small polarons."}}, "run_times": {"this_property": ["r²SCAN+rVV10 single point with band energies, 6 runs (80 atoms, 18 k-points): from 7 s (bands at 1 k-point) to 2.3 min (bands at 320 k-points) on 16 vCPUs, summing to 5.3 min.", "BoltzTraP2, band interpolation and Boltzmann transport (80 atoms, 17 bands, 275 irreducible k-points): 4 s on 4 vCPUs (Intel Xeon).", "Together these used 85 vCPU-minutes."]}}